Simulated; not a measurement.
{"formula": "NaPbB5O9", "space_group": "P2_1/c", "property": "point defect", "of": {"defect": "interstitial H"}, "method": {"name": "HSE06 supercell at one k-point, with the atoms held where r²SCAN left them after a search in PBEsol, and corrected for its size", "program": "VASP 6.6.1, with our DFT code for the band gap and the permittivities, and pydefect 0.10.1 for the correction", "known_error": "Hydrogen's levels were 0.09 eV from measured ones on average in eight semiconductors, though in wide gaps it came out deep where a shallow state is also seen."}, "notes": ["Charges from +1 to −1 were calculated, in a supercell of 128 atoms whose images lie 9.4 Å apart. There, at one mean-value k-point, away from Γ, VASP relaxed ten defect structures with PBEsol, and then, with r²SCAN, the best at each charge that the defect held. A relaxation stops, often at its first step in the second functional, once it is predicted to gain under 4 meV more in the first or 8 meV in the second, and that gain is counted. One that runs out of steps may have up to 50 meV left. The size correction (after Kumagai and Oba) uses a static permittivity of 6.2 to 10.6 by axis.", "Only its likeliest places were calculated, so a lower one may have been missed. Only the nearest neighbours are listed, so longer bonds may be left out.", "In such a compound of Pb, HSE06's gap may be too wide as well as too narrow, and the levels' depths err with it.", "The remaining notes are on the crystal's structure and ground state.", "The gap in r²SCAN is typically 20 to 30% too narrow, by our tests.", "With spin–orbit coupling a gap in r²SCAN is usually too narrow, so it needn't be nearer the real one than the gap without."], "caution": "The crystal's structure or ground state is in some doubt; see the notes after the results.", "structure": {"cell": {"a": 6.525, "b": 13.067, "c": 8.594, "beta": 104.74}, "sites": [["Na", "4e", 0.0351, 0.0886, 0.3704], ["Pb", "4e", 0.4107, 0.7112, 0.4442], ["B", "4e", 0.0449, 0.1516, 0.8535], ["B", "4e", 0.0806, 0.2455, 0.1178], ["B", "4e", 0.2934, 0.5516, 0.7538], ["B", "4e", 0.3349, 0.1129, 0.7257], ["B", "4e", 0.4105, 0.562, 0.1314], ["O", "4e", 0.0044, 0.6733, 0.4933], ["O", "4e", 0.0107, 0.7436, 0.7556], ["O", "4e", 0.0828, 0.5636, 0.7211], ["O", "4e", 0.2463, 0.1934, 0.6024], ["O", "4e", 0.267, 0.1287, 0.8706], ["O", "4e", 0.2722, 0.0139, 0.6492], ["O", "4e", 0.3334, 0.6526, 0.0731], ["O", "4e", 0.3715, 0.0426, 0.3181], ["O", "4e", 0.4309, 0.6264, 0.7312]], "relaxed_in": "r²SCAN", "starting_structure": "a measured one from the Crystallography Open Database"}, "values": {"host_band_gap_eV": 5.95, "stable_charges": [1, -1], "transition_levels": [{"charges": "+1/-1", "above_valence_band_eV": 3.84, "below_conduction_band_eV": 2.1}]}, "ground_state": {"method": "r²SCAN", "program": "our DFT code", "energy_above_hull_meV_per_atom": 0, "magnetic_order": "none"}, "notes_on_the_results": {"notes": ["VASP then ran HSE06 on three of the defect's structures and on the perfect cell, with the atoms held. Those are the states that were stable in r²SCAN or might become so, and the hybrid hasn't tested any other charge. The valence-band top is the perfect cell's highest level, moved by r²SCAN's step from its k-point to the true top, and the gap of 5.9 eV is HSE06's by our DFT code. These values leave out spin–orbit coupling, which narrows the ground state's gap by 0.43 eV.", "As the Fermi level rises through the gap, the defect's charge goes from +1 to −1. (+1/−1) lies 3.84 eV above the valence-band top and 2.10 eV below the conduction-band bottom. It takes more than one electron at once (negative U), and there the charge 0 lies 0.92 eV higher.", "Counting from the valence-band top, the study from r²SCAN's energies, in the same gap, has (+1/−1) at 3.77 eV.", "At a charge of +1, it has 1 O at 0.98 Å. At a charge of −1, it has 1 B at 1.30 Å.", "The remaining notes are on the crystal's structure and ground state.", "The ground state's band edges weren't searched for again with spin–orbit coupling, so its gap with that may be too wide."]}, "run_times": {"this_property": ["Our DFT code, r²SCAN single point (64 atoms, 20 k-points): 11 s on 16 vCPUs (AMD EPYC).", "Our DFT code, HSE06 single point with band energies (64 atoms, 8 k-points, bands at 1 k-point): 4.0 min on 32 vCPUs (AMD EPYC).", "Our DFT code, r²SCAN single point with band energies (64 atoms, 45 k-points, bands at 4 k-points): 17 s on 16 vCPUs (AMD EPYC).", "Our DFT code, r²SCAN DFPT Γ-point phonons, permittivity and Born charges with their ground state (64 atoms, 20 k-points, further k-points of its own for the field's response): 5.8 min on 16 vCPUs (AMD EPYC).", "pydefect, finite-size charge corrections, 12 runs: 3 to 4 s each on 4 vCPUs, summing to 37 s.", "Its runs, timed or not, include those on the perfect crystal, and the semilocal search for the defect's structures."]}}